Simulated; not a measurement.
{"formula": "Rb2Ge3P3", "space_group": "C2/m", "property": "electric field gradients and quadrupole couplings", "method": {"name": "r²SCAN+rVV10", "program": "dft", "known_error": "In our tests on 74 crystals, 83 quadrupole couplings of various elements lay typically 10% from the measured ones, and within 25% four times in five, though small ones can be far off."}, "notes": ["The gradients are for atoms at rest. Vzz is the tensor's principal value of largest size. A coupling is the size of eQVzz/h, for the isotope's tabulated quadrupole moment Q (Stone, IAEA, INDC(NDS)-0833, 2021). A site's number counts its element's sites in the structure's order.", "The remaining notes are on the crystal's structure and ground state.", "The gap in r²SCAN+rVV10 is typically 20 to 30% too narrow, by our tests."], "caution": "Some of these results are doubtful; see the notes after them.", "structure": {"cell": {"a": 18.472, "b": 3.661, "c": 12.784, "beta": 95.56}, "sites": [["Rb", "4i", 0.138, 0, 0.0384], ["Rb", "4i", 0.1843, 0, 0.3761], ["Ge", "4i", 0.0169, 0, 0.2411], ["Ge", "4i", 0.0394, 0, 0.5847], ["Ge", "4i", 0.3422, 0, 0.2366], ["P", "4i", 0.2317, 0, 0.8082], ["P", "4i", 0.3798, 0, 0.4207], ["P", "4i", 0.4517, 0, 0.1593]], "relaxed_in": "r²SCAN+rVV10", "starting_structure": "a guess, made by putting other elements into another crystal's structure, and relaxing or resizing it with learned potentials"}, "values": {"sites": {"Rb1": {"Vzz_1e21_V_per_m2": 5.64, "asymmetry": 0.51, "Vzz_axis": "along b (towards a neighbouring Rb)", "isotope": "87Rb", "quadrupole_coupling_size_MHz": 18.2, "highest_NQR_line_MHz": 9.48}, "Rb2": {"Vzz_1e21_V_per_m2": -5.35, "asymmetry": 0.95, "Vzz_axis": "at 75° to its shortest bond (to Ge)", "isotope": "87Rb", "quadrupole_coupling_size_MHz": 17.3, "highest_NQR_line_MHz": 9.85}, "Ge1": {"Vzz_1e21_V_per_m2": -12.1, "asymmetry": 0.13, "isotope": "73Ge", "quadrupole_coupling_size_MHz": 57.2, "highest_NQR_line_MHz": 9.52}, "Ge2": {"Vzz_1e21_V_per_m2": -6.02, "asymmetry": 0.6, "isotope": "73Ge", "quadrupole_coupling_size_MHz": 28.5, "highest_NQR_line_MHz": 4.62}, "Ge3": {"Vzz_1e21_V_per_m2": 5.13, "asymmetry": 0.16, "isotope": "73Ge", "quadrupole_coupling_size_MHz": 24.3, "highest_NQR_line_MHz": 4.04}, "P1": {"Vzz_1e21_V_per_m2": -9.57, "asymmetry": 0.63}, "P2": {"Vzz_1e21_V_per_m2": -4.55, "asymmetry": 0.2}, "P3": {"Vzz_1e21_V_per_m2": -6.34, "asymmetry": 0.49}}}, "ground_state": {"method": "r²SCAN+rVV10", "program": "dft", "energy_above_hull_meV_per_atom": 0, "magnetic_order": "none"}, "notes_on_the_results": {"notes": ["Where the asymmetry is near 1, Vzz's sign and axis say little."]}, "run_times": {"this_property": ["r²SCAN+rVV10 single point with electric field gradients (16 atoms, 120 k-points): 17 s on 16 vCPUs (Intel Xeon)."]}}